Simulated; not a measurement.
{"formula": "MgTaN2", "space_group": "I4_1/amd", "property": "surface energy and work function", "of": {"face": "(1 0 1)", "termination": "MgN, with TaN at 0.96 Å beneath it as cut"}, "method": {"name": "r²SCAN on a slab", "program": "dft", "known_error": "In our r²SCAN tests, work functions were 0.2 eV too low on average and up to 0.7 (37 faces of 16 crystals), and five elements' mean surface energies within 21% of measurement; compounds' are untested."}, "notes": ["The surface stress is rough: in our test on one face of a metal, it went from 0.8 to 1.9 N/m with the mesh and the thickness.", "The cut breaks 19.0 Mg–N (2.14 to 2.20 Å), 9.5 Ta–N (2.14 Å) and 4.7 Ta–Ta (3.08 Å) bonds per nm², for the two new faces together.", "The slab is bare and stoichiometric. A learned potential (PET-OMat) chose its cut and starting positions, from which r²SCAN relaxed it. A reconstruction may have been missed, and no other thickness was tried.", "The values leave out spin–orbit coupling."], "caution": "The crystal's structure or ground state is in some doubt; see the notes after the results.", "structure": {"origin_choice": 2, "cell": {"a": 4.287, "c": 8.845}, "sites": [["Mg", "4a", 0, 0.75, 0.125], ["Ta", "4b", 0, 0.25, 0.375], ["N", "8e", 0, 0.25, 0.1236]], "relaxed_in": "r²SCAN", "starting_structure": "a calculated one from the Materials Project", "slab": {"atoms": 24, "thickness_A": 11.6, "surface_cell": {"a": 4.29, "b": 5.36, "gamma": 113.6}}}, "values": {"surface_energy_J_per_m2": 1.98, "work_function_eV": 2.29, "tensile_surface_stress_averaged_over_directions_N_per_m": 0.3, "outer_atoms_move_out_from_slab_middle_A": {"Mg": 0.0, "N": -0.09}}, "ground_state": {"method": "r²SCAN", "program": "dft", "energy_above_hull_meV_per_atom": 72, "magnetic_order": "none"}, "notes_on_the_results": {"notes": ["The remaining notes are on the crystal's structure and ground state.", "Learned potentials relaxed some other structures of this formula and put them higher, and DFT didn't calculate them, so one may still be lower."]}, "run_times": {"this_property": ["The learned potential PET-OMat, first guess at the structure, which DFT may not use (8 atoms): 15 s on 4 vCPUs (AMD EPYC).", "The learned potential PET-OMat, screening and relaxations of candidate slabs, 3 runs (at most 112 atoms): from 29 s (1 face) to 87 s (12 faces) on 16 vCPUs (Intel Xeon), summing to 2.4 min.", "r²SCAN relaxation in a fixed cell, 2 runs (cell with vacuum): 71 s (24 atoms, 81 k-points, 5 steps) and 2.1 min (40 atoms, 45 k-points, 7 steps) on 4 vCPUs (Intel Xeon).", "r²SCAN single point, 4 runs: from 27 s (8 atoms, 2,535 k-points) to 1.9 min (40 atoms, 91 k-points, cell with vacuum) on 4 vCPUs (Intel Xeon 6975P-C), summing to 5.1 min.", "r²SCAN relaxation in a fixed cell (24 atoms, 81 k-points, cell with vacuum, 8 steps): 24 s on 16 vCPUs (AMD EPYC).", "r²SCAN single point (24 atoms, 169 k-points, cell with vacuum): 20 s on 16 vCPUs (AMD EPYC).", "r²SCAN single point (8 atoms, 2,873 k-points): 47 s on 4 vCPUs (AMD EPYC).", "Together these used 88 vCPU-minutes.", "These runs were for 3 cuts of its faces together."]}}